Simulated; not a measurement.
{"fragment": "C2H5", "formula": "C2H5", "face": "Al₃Sc(111)", "about": "Part of a network of reactions for the thermal atomic layer deposition of Al3Sc on itself. The slab was cut from the crystal at rev-vdW-DF2's lattice (a = 4.094 Å), and is 7.3 Å thick, with its lowest 50% of atoms held and Al and Sc outermost. In rev-vdW-DF2 it had the lowest surface energy of 9 endings of 5 low-index faces that aren't polar, each in its smallest cell, at chemical potentials midway between those of the film's equilibria with its two neighbouring solids. In rev-vdW-DF2's tests of this slab with Cl, CO and an adatom, a finer k-mesh than the energies' moved an energy of adsorption by up to 0.03 eV (2.3%), a wider cell (where the site was the same) by 0.04 eV (2.8%), and more held layers by 0.11 eV (7.6%), where the percentages are of those energies' mean size.", "method": "Plane-wave PAW DFT. rev-vdW-DF2 made the structures and vibrations, from starts that learned potentials proposed, and r²SCAN+rVV10, optB88-vdW and RPBE are single points on those structures. optB88-vdW is close kin to rev-vdW-DF2, so their agreement shows little, and RPBE has no dispersion, so it binds large fragments too weakly. A star marks what is adsorbed. Each fragment is alone in its cell on a clean face, where a film that grows is crowded and rough. Energies are electronic, with no zero-point energy unless they say so. The slab is Al48Sc16, with its lowest 32 atoms held, in a cell of 1.16 nm² by 25 Å, with a dipole correction. Its k-mesh is 2×2 shifted for structures and 3×3 shifted for energies, which are extrapolated from a Gaussian smearing of 0.2 eV. Each energy had a search for lower electronic states. rev-vdW-DF2's also tested for a magnet, and the other methods have spin only where it found one. Free molecules and solids were relaxed in rev-vdW-DF2 too, in cells and meshes of their own, and each method has one cutoff for them and the slab. Atoms count as bonded within 1.22 times the sum of their covalent radii plus 0.1 Å, and hollows of different stacking aren't told apart. Wavenumbers are with the slab held still, so by the reduced mass the stretch of a bond to one of its atoms is too low, by up to about half where that atom is much the lighter.", "search": "The learned potential PET-MAD relaxed 40 starts, which were made by docking it at random sites. It then tried 16 changes to the lowest. Another learned potential relaxed 96 more starts. DFT relaxed 4 of the proposed structures.", "known_errors": ["Against 9 binding energies of H, O and small molecules on Ru, Rh and Ir, derived from measurements, the mean absolute error was 0.33 eV (29% of the mean size) in rev-vdW-DF2, 0.49 (43%) in r²SCAN+rVV10, 0.33 (29%) in optB88-vdW and 0.29 (25%) in RPBE. In rev-vdW-DF2, all of them were too strong. RPBE's error is mostly that of NH₃ and two alkanes, which it binds too weakly or not at all. In rev-vdW-DF2, 7 differences between them of over 0.2 eV (0.61 on average) were 25% off, and 100% had the right sign. So rev-vdW-DF2 missed our pass mark (0.2 eV and 25%, with differences under 50% off and 85% right in sign). Trends between faces are barely tested. No measured case had a halogen, a precursor or a large ligand, or was on Mo or a compound.", "A random 75 early fragments were searched again, about three times as hard and from another seed. In rev-vdW-DF2 that found a state over 0.1 eV lower (3% of a mean formation energy) in 6 of them, by at most 0.8 eV. The larger ones among them had had about 50 to 65 starts on PET-MAD, where later ones have 112."], "first_starts_that_became_something_else_on_PET-MAD": {"C2H4* + H*": 1}, "formation_energy_eV": {"reaction": "2 CH4(g) → C2H5* + 1.5 H2(g)", "rev-vdW-DF2": 0.94, "r²SCAN+rVV10": 1.01, "optB88-vdW": 0.93, "RPBE": 1.7, "range": "0.77 eV, 67% of their mean size (0.08 eV without RPBE)", "signs": "agree"}, "in_rev-vdW-DF2": {"bonded": "C to 1 Al and 1 Sc; C to 1 Sc", "bonds_to_the_slab_Å": {"C1–Al(s)": [2.14], "C1–Sc(s)": [2.62], "C4–Sc(s)": [2.46]}, "own_bonds_Å": {"C1–H2": 1.1, "C1–H3": 1.1, "C1–C4": 1.53, "C4–H5": 1.12, "C4–H6": 1.1, "C4–H7": 1.12}, "bader_charge_e": -0.74, "bader_charges_e": {"C1": -0.66, "H2": 0.01, "H3": -0.0, "C4": -0.09, "H5": -0.02, "H6": 0.05, "H7": -0.02}, "work_function_eV": {"clean": 4.43, "with_it": 3.99}, "d_band_centre_of_the_bonded_atoms_when_clean_eV": 1.95, "largest_move_of_a_slab_atom_Å": 0.21, "wavenumbers_cm-1": "114 130 149 238 270 345 604 879 896 977 1122 1201 1330 1382 1430 1467 2747 2798 2902 2955 2985", "poses_and_their_eV_above_it_on_the_structures_mesh": [["C to 1 Al and 1 Sc; C to 1 Sc", 0.0], ["C to 1 Al and 1 Sc; H to 1 Sc", 0.06]], "structure_Å": "C1 0.00 0.00 1.91; H2 -1.01 -0.10 2.36; H3 0.61 -0.85 2.26; C4 0.62 1.29 2.43; H5 1.68 1.44 2.11; H6 0.66 1.34 3.53; H7 0.03 2.20 2.14; Sc(s) 0.76 1.62 0.00; Al(s) -0.68 -0.82 0.05"}, "run_times": ["a search for a fragment's poses with the learned potential PET-MAD (71 atoms): 162 s on 16 vCPUs (AMD EPYC).", "relaxations with a learned potential, and not DFT (71 atoms): 9 s on one shared H100.", "rev-vdW-DF2 relaxation of a slab, 5 runs (64 to 71 atoms): 17 to 110 s each on 16 vCPUs (AMD EPYC).", "rev-vdW-DF2 single point on a slab, with a search for lower electronic states, 4 runs (64 to 71 atoms): 14 to 203 s each on 16 vCPUs (AMD EPYC).", "r²SCAN+rVV10 single point on a slab, with a search for lower electronic states, 2 runs (64 to 71 atoms): 59 to 108 s each on 16 vCPUs (AMD EPYC).", "optB88-vdW single point on a slab, with a search for lower electronic states, 2 runs (64 to 71 atoms): 23 to 29 s each on 16 vCPUs (AMD EPYC).", "RPBE single point on a slab, with a search for lower electronic states, 2 runs (64 to 71 atoms): 12 to 64 s each on 16 vCPUs (AMD EPYC).", "rev-vdW-DF2 force constants of an adsorbate by finite differences in the DFT code, 2 runs (71 atoms): 275 to 391 s each on 16 vCPUs (AMD EPYC)."]}